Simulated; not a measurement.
{"formula": "Eu2MnSi2O7", "space_group": "P-42_1m", "property": "orbital make-up of the electronic states", "method": {"name": "r²SCAN+U (U = 1.7 eV on Mn), with Löwdin's projections of the states", "program": "our DFT code", "known_error": "In our tests on eleven compounds of Cr to Ni, VASP's U, which acts on other orbitals than our DFT code's, gave the d states 1 to 9 points more of the valence edge, in one made the lowest empty state another band's, and moved the d states' centre up by up to 0.4 eV and the anion's p down by up to 0.6 in the five where those were compared, while another choice of orbitals often changes a share by 10 to 60% of itself."}, "notes": ["Our DFT code projects the states on free atoms' orbitals, made orthogonal by Löwdin's method, and our own script averages over energy, so counts and shares are approximate.", "A shell's centre is the mean energy of the middle 80% of its filled states, over all its element's atoms, and its marks are the means around their 10% and 90% points. Its count includes its share of the bonds, so a formally empty shell has one too.", "What a shell has below the lowest energy that is counted, as in the 2s bands of N, O and F, is left out, so its count can be short.", "Energies are from the valence-band top, and states are counted down to −12 eV. A shell may have gaps between its marks, so its centre is a mean and needn't be a level. Weight in a distant band can pull a mark far out, and the centre too.", "The U lowers the filled states of the shell that it acts on and raises the empty ones, so these figures depend on its size.", "The shares of the highest filled and the lowest empty state are means over any states that are degenerate with them. Those within 0.3 eV can differ, since a flatter band nearby can outweigh that state.", "The d shell of Eu is wide enough to take in part of the neighbours' states, so its weight in the filled states can be too high.", "These states are calculated without spin–orbit coupling, which would split Eu 4f.", "The remaining notes are on the crystal's structure and ground state.", "r²SCAN can make the volume of a compound of divalent Eu 5% too small.", "r²SCAN puts europium's filled 4f states too high, so the real gap may be much wider than r²SCAN's.", "r²SCAN+U can choose the wrong magnetic order, or give one to a crystal that really has none."], "caution": "Some of these results are doubtful; see the notes after them.", "values": {"filled_shells": {"Eu 5d": {"electrons_per_atom": 0.7, "centre_eV": -6.72, "lower_mark_eV": -8.9, "upper_mark_eV": -4.4}, "Eu 4f": {"electrons_per_atom": 7.0, "centre_eV": -0.08, "lower_mark_eV": -0.1, "upper_mark_eV": 0.0}, "Mn 3d": {"electrons_per_atom": 5.2, "centre_eV": -4.95, "lower_mark_eV": -7.8, "upper_mark_eV": -3.3}, "Si 3p": {"electrons_per_atom": 0.8, "centre_eV": -8.12, "lower_mark_eV": -9.0, "upper_mark_eV": -6.1}, "O 2p": {"electrons_per_atom": 4.9, "centre_eV": -6.65, "lower_mark_eV": -8.9, "upper_mark_eV": -5.0}}, "shares_within_0.3_eV_of_the_valence_band_top_percent": {"Eu 4f": 99}, "shares_within_0.3_eV_of_the_conduction_band_bottom_percent": {"Eu 5d": 10, "Eu 4f": 7, "O 2p": 5, "Si 3p": 1, "the rest": 77}, "shares_of_the_highest_filled_state_percent": {"Eu 4f": 99, "O 2p": 1}, "shares_of_the_lowest_empty_state_percent": {"Eu 4f": 27, "Eu 5d": 8, "O 2p": 3, "the rest": 61}, "other_spins_edge_below_the_valence_band_top_eV": 2.93, "other_spins_edge_above_the_conduction_band_bottom_eV": 0.06, "top_and_bottom_have_opposite_spins": false}, "structure": {"cell": {"a": 8.128, "c": 5.141}, "sites": [["Eu", "4e", 0.1656, 0.6656, 0.4934], ["Mn", "2a", 0, 0, 0], ["Si", "4e", 0.3628, 0.8628, 0.0611], ["O", "2c", 0, 0.5, 0.8363], ["O", "4e", 0.3589, 0.8589, 0.7495], ["O", "8f", 0.0784, 0.1958, 0.79]], "relaxed_in": "r²SCAN+U (U = 1.7 eV on Mn)", "starting_structure": "a measured one from the Crystallography Open Database"}, "ground_state": {"method": "r²SCAN+U", "program": "our DFT code", "energy_above_hull_meV_per_atom": 0, "magnetic_order": "ferrimagnetic"}, "notes_on_the_results": {"notes": ["The rest of the states lies in shells that aren't named, such as most elements' outer s, or in no orbital, as between the atoms. At the conduction-band bottom it is so large that the named shells are a poor description. Most metals' empty p shells aren't projected on, so their neighbours' counts and shares take in part of that weight.", "The remaining notes are on the crystal's structure and ground state.", "The lowest calculated mixture of competing phases rests on the fitted energy of Mn, with which that metal's compounds are usually off by 0.1 eV for each of its atoms, and seldom by over 0.3. Alloys and other metal-rich compounds of Mn are left out in r²SCAN+U, and one of them might lower the mixture.", "Going by its formulas, the lowest mixture of competing phases holds more trivalent Eu than the crystal does. r²SCAN binds that ion too weakly, and so puts the crystal too low against that mixture.", "The electrons with a U may settle in several states, and this is the lowest that a search found in this cell."]}, "run_times": {"this_property": ["Our DFT code, r²SCAN+U single point with density of states (24 atoms, 96 k-points, 539-point k-mesh for the density of states, spin-polarised): 2.1 min on 16 vCPUs (AMD EPYC)."]}}